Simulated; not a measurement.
{"formula": "WGe2", "space_group": "Pnma", "property": "Bader charges", "method": {"name": "r²SCAN, with Bader's analysis of the density", "program": "our DFT code", "known_error": "In our tests on over 100 crystals, our DFT code's and VASP's mean charges of an element differed by 0.01 e in the median, and by about 0.3 e at most, in perchlorates, where our DFT code's match a calculation with all the electrons."}, "notes": ["A Bader charge is not an oxidation state: in a salt it's usually smaller, and in an alloy it also counts how the atoms share the space.", "Our own script averages the atoms' charges, and gives any maximum of the density on a bond between two like atoms of a non-metal or metalloid to those atoms.", "Electrons between the atoms, as in an electride, count as an atom's unless the density has a maximum there.", "The values leave out spin–orbit coupling."], "caution": "The crystal's structure or ground state is in some doubt; see the notes after the results.", "structure": {"cell": {"a": 6.377, "b": 3.466, "c": 8.538}, "sites": [["W", "4c", 0.2486, 0.25, 0.1706], ["Ge", "4c", 0.0645, 0.25, 0.8685], ["Ge", "4c", 0.1337, 0.25, 0.4598]], "relaxed_in": "r²SCAN", "starting_structure": "a calculated one from the Materials Project"}, "values": {"mean_charges_e": {"W": 0.46, "Ge": -0.23}, "mean_basin_volumes_Å3": {"W": 16.1, "Ge": 15.6}}, "ground_state": {"method": "r²SCAN", "program": "our DFT code", "energy_above_hull_meV_per_atom": 69, "magnetic_order": "none"}, "notes_on_the_results": {"notes": ["The remaining notes are on the crystal's structure and ground state.", "Learned potentials relaxed some other structures of this formula and put them higher, and DFT didn't calculate them, so one may still be lower."]}, "run_times": {"this_property": ["Our DFT code, r²SCAN single point with Bader charges (12 atoms, 490 k-points): 17 s on 16 vCPUs (Intel Xeon)."]}}